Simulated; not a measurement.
{"material": "monolayer GeSe on NiAl(110)", "family": "contacts to monolayer semiconductors", "design": {"channel": "GeSe", "contact": "NiAl", "face": null}, "system": "monolayer GeSe on NiAl(110)", "channel": "GeSe", "contact": "NiAl", "contact_structure": "B2", "contact_face": "(110)", "method": "One unstrained sheet on a slab of the contact, relaxed in r²SCAN+rVV10 by our DFT code, with 0.1 eV of Gaussian smearing, from a structure that the learned potential PET-MAD had chosen and relaxed. The Fermi level and the electrostatic potential are from r²SCAN+rVV10 single points in our DFT code. The work of separation is from r²SCAN+rVV10 single points on the whole and its two parts, in our DFT code. The free sheet's HSE06 band edges, from our DFT code, with corrections for spin–orbit coupling and the k-mesh from r²SCAN+rVV10 in VASP 6.6.1 (our patched build), are placed by the electrostatic potential at the sheet's innermost atoms. The values are the cells' weighted mean.", "check_against_measurements": {"summary": "Against published spectra of 18 monolayers on clean conductors (such as those of Bruix et al.), hole barriers were 0.20 eV off (root mean square, and 0.64 at worst), and the change from one channel to another 0.13 eV off, while three monolayer transistors' electron barriers (Xing et al. and Liu et al.) were 0.16 to 0.63 eV under the calculated ones. The change from one contact to another is much less sure: in those spectra it was 0.23 eV off, no better than predicting no change (0.20), and in devices, mostly of thicker flakes that were calculated as one sheet, it was 0.34 eV off against 0.42, a gain that rests on one laboratory's series, with only 5 of 14 large calculated changes measured at half their size or more. One more measured contact gave no result, as its relaxation didn't settle. A later comparison, with one spectrum each of MoSSe, WSSe, PtTe₂, phosphorene, arsenene and PbI₂ (such as that of Sakano et al.), was worse: their hole barriers were 0.38 eV off (0.73 for phosphorene), and a change of channel 0.41 eV, against 0.73 for predicting none. Beyond those, only the dichalcogenides of Mo and W, PtSe₂, InSe and GaSe were compared. The other properties, the metallic compounds and most of the other contacts weren't.", "properties": {"electron barrier": {"bar": "missed, with an error of 0.23 eV in a change of contact in spectra, against 0.20 for predicting no change, though it met the bar in devices and, over all the spectra, for a change of channel", "least_change_taken_as_resolved": "0.45 eV"}, "hole barrier": {"bar": "missed, with an error of 0.23 eV in a change of contact in spectra, against 0.20 for predicting no change, though it met the bar in devices and, over all the spectra, for a change of channel", "least_change_taken_as_resolved": "0.45 eV"}}, "failed": {"a barrier's change between two contacts, against spectra": "an error in a change of 0.23 eV, against a bar of 0.40 and 0.20 for predicting no change, though it beat that against devices"}}, "limits": "This is an ideal, clean and static contact to an undoped sheet, unlike a metal that is evaporated straight onto one. The free sheet's edges are moved rigidly, which leaves out the contact's screening of the gap and the mixing of their states. Barriers read from transistors can be far lower. Only pure Fe, Co and Ni have spin, and no charge density wave is looked for, though a contact's free top layer can relax into one. The sheet can shift one thin slab's work function by up to about 0.3 eV.", "caution": "Some of these results are doubtful; see the notes after them.", "definitions": "The electron barrier is the sheet's conduction edge less the Fermi level, and the hole barrier the Fermi level less its valence edge. The spacing is between the two facing planes of atoms. Each element of the sheet's lower face counts as a plane of its own, and the spacing is to the mean height of whichever lies lower. The work of separation parts the two without letting either relax.", "free_sheet": {"structure": "puckered", "lattice_A": [3.768, 4.628], "ionisation_energy_eV": 5.114, "electron_affinity_eV": 3.244}, "values": {"electron_barrier_eV": 1.173, "hole_barrier_eV": 0.697, "work_function_of_slab_underside_eV": 4.9, "vacuum_level_change_on_adding_sheet_eV": -0.104, "rigid_work_of_separation_J_per_m2": 1.959, "spacing_between_outer_planes_A": 2.246}, "cells": [{"contact_thickness": "5 planes", "contact_strains": [0.0374, -0.0291], "area_A2": 104.64, "weight": 0.5, "values": {"electron_barrier_eV": 1.169, "hole_barrier_eV": 0.702, "work_function_of_slab_underside_eV": 4.905, "vacuum_level_change_on_adding_sheet_eV": -0.093, "rigid_work_of_separation_J_per_m2": 1.909, "spacing_between_outer_planes_A": 2.251}, "largest_force_eV_per_A": 0.038, "structure_from_learned_potential": {"cell_A": [[0.0, 9.256, 0.0], [-11.305, -4.628, 0.0], [0.0, 0.0, 27.855]], "symbols": ["Ge", "Ge", "Se", "Se", "Ge", "Ge", "Se", "Se", "Ge", "Ge", "Se", "Se", "Ge", "Ge", "Se", "Se", "Ge", "Ge", "Se", "Se", "Ge", "Ge", "Se", "Se", "Al", "Al", "Al", "Al", "Al", "Al", "Al", "Al", "Al", "Ni", "Ni", "Ni", "Ni", "Ni", "Ni", "Ni", "Ni", "Ni", "Al", "Al", "Al", "Al", "Al", "Al", "Al", "Al", "Al", "Ni", "Ni", "Ni", "Ni", "Ni", "Ni", "Ni", "Ni", "Ni", "Al", "Al", "Al", "Al", "Al", "Al", "Al", "Al", "Al", "Ni", "Ni", "Ni", "Ni", "Ni", "Ni", "Ni", "Ni", "Ni", "Al", "Al", "Al", "Al", "Al", "Al", "Al", "Al", "Al", "Ni", "Ni", "Ni", "Ni", "Ni", "Ni", "Ni", "Ni", "Ni", "Al", "Al", "Al", "Al", "Al", "Al", "Al", "Al", "Al", "Ni", "Ni", "Ni", "Ni", "Ni", "Ni", "Ni", "Ni", "Ni"], "positions_A": [[-11.716, 6.546, 17.351], [-9.234, 8.064, 20.854], [-11.122, 6.483, 20.374], [-9.133, 8.7, 18.256], [-11.03, 10.086, 17.23], [-9.259, 13.023, 19.543], [-11.05, 11.257, 19.64], [-9.376, 13.089, 16.832], [-7.928, 6.661, 17.16], [-5.464, 7.959, 20.714], [-7.386, 6.424, 20.585], [-5.431, 8.553, 18.2], [-7.155, 10.153, 17.449], [-5.538, 12.931, 20.092], [-7.4, 11.3, 19.784], [-5.558, 13.443, 17.561], [-3.668, 5.71, 17.44], [-1.672, 8.131, 20.156], [-3.528, 6.406, 19.988], [-1.81, 8.942, 17.74], [-3.765, 10.446, 17.918], [-1.688, 12.729, 20.731], [-3.673, 11.124, 20.346], [-1.735, 13.241, 18.208], [-1.366, 6.672, 15.11], [-6.182, 5.69, 15.139], [-2.518, 4.066, 15.146], [-7.558, 3.11, 15.142], [-3.789, 1.56, 15.235], [0.034, -0.034, 15.106], [-8.814, 0.46, 15.084], [-5.026, -1.013, 15.237], [-10.063, -2.022, 15.148], [-0.046, 4.613, 15.068], [-5.054, 3.588, 15.144], [-1.192, 2.048, 15.087], [-6.437, 1.02, 15.176], [-2.491, -0.481, 15.156], [-10.32, 2.299, 15.351], [-7.508, -1.568, 15.073], [-3.717, 6.193, 15.164], [-8.642, 5.336, 15.155], [-3.14, 7.456, 13.122], [-8.165, -2.828, 13.122], [-4.396, 4.885, 13.122], [-9.421, 3.857, 13.122], [-5.652, 2.314, 13.122], [-1.884, 0.771, 13.122], [-10.677, 1.286, 13.122], [-6.909, -0.257, 13.122], [-0.628, 3.342, 13.122], [-1.884, 5.399, 13.131], [-6.909, 4.371, 13.131], [-3.14, 2.828, 13.131], [-8.165, 1.8, 13.131], [-4.396, 0.257, 13.131], [-0.628, 7.97, 13.131], [-9.421, -0.771, 13.131], [-5.652, 6.942, 13.131], [-10.677, -3.342, 13.131], [-5.024, -1.028, 11.108], [-10.049, -2.057, 11.108], [-6.28, 5.656, 11.108], [0.0, 0.0, 11.108], [-7.537, 3.085, 11.108], [-3.768, 1.543, 11.108], [-1.256, 6.685, 11.108], [-8.793, 0.514, 11.108], [-2.512, 4.114, 11.108], [-3.768, 6.17, 11.094], [-8.793, 5.142, 11.094], [-5.024, 3.599, 11.094], [-10.049, 2.571, 11.094], [-6.28, 1.028, 11.094], [-2.512, -0.514, 11.094], [0.0, 4.628, 11.094], [-7.537, -1.543, 11.094], [-1.256, 2.057, 11.094], [-6.909, -0.257, 9.065], [-0.628, 3.342, 9.065], [-8.165, -2.828, 9.065], [-1.884, 0.771, 9.065], [-9.421, 3.857, 9.065], [-5.652, 2.314, 9.065], [-3.14, 7.456, 9.065], [-10.677, 1.286, 9.065], [-4.396, 4.885, 9.065], [-5.652, 6.942, 9.115], [-10.677, -3.342, 9.115], [-6.909, 4.371, 9.115], [-0.628, 7.97, 9.115], [-8.165, 1.8, 9.115], [-4.396, 0.257, 9.115], [-1.884, 5.399, 9.115], [-9.421, -0.771, 9.115], [-3.14, 2.828, 9.115], [-8.793, 0.514, 7.0], [-2.512, 4.114, 7.0], [-10.049, -2.057, 7.0], [-3.768, 1.543, 7.0], [0.0, 0.0, 7.0], [-7.537, 3.085, 7.0], [-5.024, -1.028, 7.0], [-1.256, 6.685, 7.0], [-6.28, 5.656, 7.0], [-7.537, -1.543, 7.14], [-1.256, 2.057, 7.14], [-8.793, 5.142, 7.14], [-2.512, -0.514, 7.14], [-10.049, 2.571, 7.14], [-6.28, 1.028, 7.14], [-3.768, 6.17, 7.14], [0.0, 4.628, 7.14], [-5.024, 3.599, 7.14]]}, "structure_after_dft": {"cell_A": [[0.0, 9.256, 0.0], [-11.305, -4.628, 0.0], [0.0, 0.0, 27.855]], "symbols": ["Ge", "Ge", "Se", "Se", "Ge", "Ge", "Se", "Se", "Ge", "Ge", "Se", "Se", "Ge", "Ge", "Se", "Se", "Ge", "Ge", "Se", "Se", "Ge", "Ge", "Se", "Se", "Al", "Al", "Al", "Al", "Al", "Al", "Al", "Al", "Al", "Ni", "Ni", "Ni", "Ni", "Ni", "Ni", "Ni", "Ni", "Ni", "Al", "Al", "Al", "Al", "Al", "Al", "Al", "Al", "Al", "Ni", "Ni", "Ni", "Ni", "Ni", "Ni", "Ni", "Ni", "Ni", "Al", "Al", "Al", "Al", "Al", "Al", "Al", "Al", "Al", "Ni", "Ni", "Ni", "Ni", "Ni", "Ni", "Ni", "Ni", "Ni", "Al", "Al", "Al", "Al", "Al", "Al", "Al", "Al", "Al", "Ni", "Ni", "Ni", "Ni", "Ni", "Ni", "Ni", "Ni", "Ni", "Al", "Al", "Al", "Al", "Al", "Al", "Al", "Al", "Al", "Ni", "Ni", "Ni", "Ni", "Ni", "Ni", "Ni", "Ni", "Ni"], "positions_A": [[-11.671, 6.705, 17.246], [-9.039, 8.016, 20.846], [-10.931, 6.484, 20.302], [-8.979, 8.772, 18.221], [-10.957, 10.135, 17.249], [-9.126, 13.077, 19.514], [-10.936, 11.303, 19.639], [-9.298, 13.028, 16.812], [-8.042, 6.569, 17.16], [-5.327, 8.01, 20.841], [-7.19, 6.356, 20.671], [-5.219, 8.402, 18.21], [-6.953, 10.042, 17.394], [-5.378, 13.106, 19.935], [-7.198, 11.42, 19.662], [-5.393, 13.75, 17.402], [-3.602, 6.255, 17.398], [-1.568, 8.196, 20.295], [-3.371, 6.482, 20.555], [-1.682, 8.888, 17.78], [-3.63, 10.342, 17.849], [-1.503, 12.749, 20.63], [-3.519, 11.208, 20.224], [-1.646, 13.391, 18.113], [-1.384, 6.669, 15.1], [-6.195, 5.7, 15.15], [-2.518, 4.082, 15.194], [-7.541, 3.102, 15.115], [-3.786, 1.564, 15.225], [0.033, -0.035, 15.105], [-8.802, 0.462, 15.075], [-5.021, -1.018, 15.224], [-10.058, -2.014, 15.125], [-0.052, 4.607, 15.072], [-5.036, 3.609, 15.117], [-1.232, 2.035, 15.043], [-6.411, 1.019, 15.127], [-2.456, -0.453, 15.106], [-10.342, 2.278, 15.364], [-7.503, -1.57, 15.068], [-3.728, 6.196, 15.039], [-8.673, 5.329, 15.12], [-3.14, 7.456, 13.106], [-8.165, -2.828, 13.106], [-4.396, 4.885, 13.106], [-9.421, 3.857, 13.106], [-5.652, 2.314, 13.106], [-1.884, 0.771, 13.106], [-10.677, 1.286, 13.106], [-6.909, -0.257, 13.106], [-0.628, 3.342, 13.106], [-1.884, 5.399, 13.139], [-6.909, 4.371, 13.139], [-3.14, 2.828, 13.139], [-8.165, 1.8, 13.139], [-4.396, 0.257, 13.139], [-0.628, 7.97, 13.139], [-9.421, -0.771, 13.139], [-5.652, 6.942, 13.139], [-10.677, -3.342, 13.139], [-5.024, -1.028, 11.11], [-10.049, -2.057, 11.11], [-6.28, 5.656, 11.11], [0.0, 0.0, 11.11], [-7.537, 3.085, 11.11], [-3.768, 1.543, 11.11], [-1.256, 6.685, 11.11], [-8.793, 0.514, 11.11], [-2.512, 4.114, 11.11], [-3.768, 6.17, 11.088], [-8.793, 5.142, 11.088], [-5.024, 3.599, 11.088], [-10.049, 2.571, 11.088], [-6.28, 1.028, 11.088], [-2.512, -0.514, 11.088], [0.0, 4.628, 11.088], [-7.537, -1.543, 11.088], [-1.256, 2.057, 11.088], [-6.909, -0.257, 9.085], [-0.628, 3.342, 9.085], [-8.165, -2.828, 9.085], [-1.884, 0.771, 9.085], [-9.421, 3.857, 9.085], [-5.652, 2.314, 9.085], [-3.14, 7.456, 9.085], [-10.677, 1.286, 9.085], [-4.396, 4.885, 9.085], [-5.652, 6.942, 9.1], [-10.677, -3.342, 9.1], [-6.909, 4.371, 9.1], [-0.628, 7.97, 9.1], [-8.165, 1.8, 9.1], [-4.396, 0.257, 9.1], [-1.884, 5.399, 9.1], [-9.421, -0.771, 9.1], [-3.14, 2.828, 9.1], [-8.793, 0.514, 6.992], [-2.512, 4.114, 6.992], [-10.049, -2.057, 6.992], [-3.768, 1.543, 6.992], [0.0, 0.0, 6.992], [-7.537, 3.085, 6.992], [-5.024, -1.028, 6.992], [-1.256, 6.685, 6.992], [-6.28, 5.656, 6.992], [-7.537, -1.543, 7.18], [-1.256, 2.057, 7.18], [-8.793, 5.142, 7.18], [-2.512, -0.514, 7.18], [-10.049, 2.571, 7.18], [-6.28, 1.028, 7.18], [-3.768, 6.17, 7.18], [0.0, 4.628, 7.18], [-5.024, 3.599, 7.18]]}}, {"contact_thickness": "6 planes", "contact_strains": [0.0374, -0.0291], "area_A2": 104.64, "weight": 0.5, "values": {"electron_barrier_eV": 1.178, "hole_barrier_eV": 0.693, "work_function_of_slab_underside_eV": 4.895, "vacuum_level_change_on_adding_sheet_eV": -0.114, "rigid_work_of_separation_J_per_m2": 2.009, "spacing_between_outer_planes_A": 2.24}, "largest_force_eV_per_A": 0.031, "structure_from_learned_potential": {"cell_A": [[0.0, 9.256, 0.0], [-11.305, -4.628, 0.0], [0.0, 0.0, 29.874]], "symbols": ["Ge", "Ge", "Se", "Se", "Ge", "Ge", "Se", "Se", "Ge", "Ge", "Se", "Se", "Ge", "Ge", "Se", "Se", "Ge", "Ge", "Se", "Se", "Ge", "Ge", "Se", "Se", "Al", "Al", "Al", "Al", "Al", "Al", "Al", "Al", "Al", "Ni", "Ni", "Ni", "Ni", "Ni", "Ni", "Ni", "Ni", "Ni", "Al", "Al", "Al", "Al", "Al", "Al", "Al", "Al", "Al", "Ni", "Ni", "Ni", "Ni", "Ni", "Ni", "Ni", "Ni", "Ni", "Al", "Al", "Al", "Al", "Al", "Al", "Al", "Al", "Al", "Ni", "Ni", "Ni", "Ni", "Ni", "Ni", "Ni", "Ni", "Ni", "Al", "Al", "Al", "Al", "Al", "Al", "Al", "Al", "Al", "Ni", "Ni", "Ni", "Ni", "Ni", "Ni", "Ni", "Ni", "Ni", "Al", "Al", "Al", "Al", "Al", "Al", "Al", "Al", "Al", "Ni", "Ni", "Ni", "Ni", "Ni", "Ni", "Ni", "Ni", "Ni", "Al", "Al", "Al", "Al", "Al", "Al", "Al", "Al", "Al", "Ni", "Ni", "Ni", "Ni", "Ni", "Ni", "Ni", "Ni", "Ni"], "positions_A": [[-11.717, 6.547, 19.373], [-9.236, 8.064, 22.874], [-11.124, 6.484, 22.389], [-9.135, 8.7, 20.278], [-11.03, 10.087, 19.254], [-9.258, 13.025, 21.568], [-11.049, 11.259, 21.665], [-9.377, 13.09, 18.853], [-7.929, 6.659, 19.182], [-5.466, 7.961, 22.736], [-7.387, 6.425, 22.608], [-5.431, 8.553, 20.221], [-7.155, 10.153, 19.47], [-5.537, 12.931, 22.115], [-7.4, 11.3, 21.805], [-5.557, 13.445, 19.584], [-3.668, 5.712, 19.462], [-1.673, 8.132, 22.177], [-3.529, 6.408, 22.01], [-1.809, 8.942, 19.761], [-3.766, 10.446, 19.938], [-1.689, 12.731, 22.752], [-3.672, 11.125, 22.366], [-1.736, 13.245, 20.23], [-1.368, 6.672, 17.134], [-6.183, 5.69, 17.16], [-2.519, 4.067, 17.167], [-7.558, 3.111, 17.164], [-3.789, 1.56, 17.256], [0.034, -0.035, 17.128], [-8.814, 0.46, 17.106], [-5.028, -1.012, 17.26], [-10.064, -2.022, 17.169], [-0.047, 4.614, 17.091], [-5.054, 3.588, 17.166], [-1.192, 2.048, 17.109], [-6.439, 1.021, 17.198], [-2.492, -0.481, 17.177], [-10.322, 2.297, 17.375], [-7.508, -1.568, 17.096], [-3.719, 6.194, 17.185], [-8.643, 5.336, 17.178], [-3.14, 7.456, 15.146], [-8.165, -2.828, 15.146], [-4.396, 4.885, 15.146], [-9.421, 3.857, 15.146], [-5.652, 2.314, 15.146], [-1.884, 0.771, 15.146], [-10.677, 1.286, 15.146], [-6.909, -0.257, 15.146], [-0.628, 3.342, 15.146], [-1.884, 5.399, 15.153], [-6.909, 4.371, 15.153], [-3.14, 2.828, 15.153], [-8.165, 1.8, 15.153], [-4.396, 0.257, 15.153], [-0.628, 7.97, 15.153], [-9.421, -0.771, 15.153], [-5.652, 6.942, 15.153], [-10.677, -3.342, 15.153], [-5.024, -1.028, 13.126], [-10.049, -2.057, 13.126], [-6.28, 5.656, 13.126], [0.0, 0.0, 13.126], [-7.537, 3.085, 13.126], [-3.768, 1.543, 13.126], [-1.256, 6.685, 13.126], [-8.793, 0.514, 13.126], [-2.512, 4.114, 13.126], [-3.768, 6.17, 13.126], [-8.793, 5.142, 13.126], [-5.024, 3.599, 13.126], [-10.049, 2.571, 13.126], [-6.28, 1.028, 13.126], [-2.512, -0.514, 13.126], [0.0, 4.628, 13.126], [-7.537, -1.543, 13.126], [-1.256, 2.057, 13.126], [-6.909, -0.257, 11.107], [-0.628, 3.342, 11.107], [-8.165, -2.828, 11.107], [-1.884, 0.771, 11.107], [-9.421, 3.857, 11.107], [-5.652, 2.314, 11.107], [-3.14, 7.456, 11.107], [-10.677, 1.286, 11.107], [-4.396, 4.885, 11.107], [-5.652, 6.942, 11.095], [-10.677, -3.342, 11.095], [-6.909, 4.371, 11.095], [-0.628, 7.97, 11.095], [-8.165, 1.8, 11.095], [-4.396, 0.257, 11.095], [-1.884, 5.399, 11.095], [-9.421, -0.771, 11.095], [-3.14, 2.828, 11.095], [-8.793, 0.514, 9.065], [-2.512, 4.114, 9.065], [-10.049, -2.057, 9.065], [-3.768, 1.543, 9.065], [0.0, 0.0, 9.065], [-7.537, 3.085, 9.065], [-5.024, -1.028, 9.065], [-1.256, 6.685, 9.065], [-6.28, 5.656, 9.065], [-7.537, -1.543, 9.116], [-1.256, 2.057, 9.116], [-8.793, 5.142, 9.116], [-2.512, -0.514, 9.116], [-10.049, 2.571, 9.116], [-6.28, 1.028, 9.116], [-3.768, 6.17, 9.116], [0.0, 4.628, 9.116], [-5.024, 3.599, 9.116], [-10.677, 1.286, 7.0], [-4.396, 4.885, 7.0], [-0.628, 3.342, 7.0], [-5.652, 2.314, 7.0], [-1.884, 0.771, 7.0], [-9.421, 3.857, 7.0], [-6.909, -0.257, 7.0], [-3.14, 7.456, 7.0], [-8.165, -2.828, 7.0], [-9.421, -0.771, 7.139], [-3.14, 2.828, 7.139], [-10.677, -3.342, 7.139], [-4.396, 0.257, 7.139], [-0.628, 7.97, 7.139], [-8.165, 1.8, 7.139], [-5.652, 6.942, 7.139], [-1.884, 5.399, 7.139], [-6.909, 4.371, 7.139]]}, "structure_after_dft": {"cell_A": [[0.0, 9.256, 0.0], [-11.305, -4.628, 0.0], [0.0, 0.0, 29.874]], "symbols": ["Ge", "Ge", "Se", "Se", "Ge", "Ge", "Se", "Se", "Ge", "Ge", "Se", "Se", "Ge", "Ge", "Se", "Se", "Ge", "Ge", "Se", "Se", "Ge", "Ge", "Se", "Se", "Al", "Al", "Al", "Al", "Al", "Al", "Al", "Al", "Al", "Ni", "Ni", "Ni", "Ni", "Ni", "Ni", "Ni", "Ni", "Ni", "Al", "Al", "Al", "Al", "Al", "Al", "Al", "Al", "Al", "Ni", "Ni", "Ni", "Ni", "Ni", "Ni", "Ni", "Ni", "Ni", "Al", "Al", "Al", "Al", "Al", "Al", "Al", "Al", "Al", "Ni", "Ni", "Ni", "Ni", "Ni", "Ni", "Ni", "Ni", "Ni", "Al", "Al", "Al", "Al", "Al", "Al", "Al", "Al", "Al", "Ni", "Ni", "Ni", "Ni", "Ni", "Ni", "Ni", "Ni", "Ni", "Al", "Al", "Al", "Al", "Al", "Al", "Al", "Al", "Al", "Ni", "Ni", "Ni", "Ni", "Ni", "Ni", "Ni", "Ni", "Ni", "Al", "Al", "Al", "Al", "Al", "Al", "Al", "Al", "Al", "Ni", "Ni", "Ni", "Ni", "Ni", "Ni", "Ni", "Ni", "Ni"], "positions_A": [[-11.474, 6.815, 19.189], [-8.927, 8.041, 22.92], [-10.805, 6.53, 22.328], [-8.855, 9.012, 20.297], [-10.872, 10.245, 19.31], [-9.018, 13.178, 21.508], [-10.818, 11.397, 21.73], [-9.253, 13.028, 18.819], [-8.528, 6.718, 19.204], [-5.213, 8.037, 22.848], [-7.093, 6.41, 22.609], [-5.151, 8.455, 20.214], [-6.82, 10.182, 19.415], [-5.209, 13.16, 21.889], [-7.061, 11.509, 21.658], [-5.29, 13.807, 19.362], [-3.516, 6.396, 19.42], [-1.509, 8.227, 22.313], [-3.287, 6.481, 22.546], [-1.602, 8.728, 19.789], [-3.448, 10.279, 19.771], [-1.36, 12.799, 22.635], [-3.371, 11.282, 22.116], [-1.455, 13.468, 20.128], [-1.384, 6.666, 17.134], [-6.241, 5.707, 17.228], [-2.506, 4.089, 17.209], [-7.516, 3.103, 17.138], [-3.782, 1.562, 17.23], [0.012, -0.029, 17.154], [-8.792, 0.457, 17.112], [-5.041, -1.016, 17.251], [-10.046, -2.008, 17.082], [-0.045, 4.617, 17.104], [-4.996, 3.63, 17.122], [-1.222, 2.049, 17.056], [-6.394, 1.025, 17.13], [-2.491, -0.483, 17.079], [-10.34, 2.289, 17.372], [-7.524, -1.572, 17.077], [-3.734, 6.207, 17.059], [-8.679, 5.277, 17.072], [-3.14, 7.456, 15.122], [-8.165, -2.828, 15.122], [-4.396, 4.885, 15.122], [-9.421, 3.857, 15.122], [-5.652, 2.314, 15.122], [-1.884, 0.771, 15.122], [-10.677, 1.286, 15.122], [-6.909, -0.257, 15.122], [-0.628, 3.342, 15.122], [-1.884, 5.399, 15.164], [-6.909, 4.371, 15.164], [-3.14, 2.828, 15.164], [-8.165, 1.8, 15.164], [-4.396, 0.257, 15.164], [-0.628, 7.97, 15.164], [-9.421, -0.771, 15.164], [-5.652, 6.942, 15.164], [-10.677, -3.342, 15.164], [-5.024, -1.028, 13.124], [-10.049, -2.057, 13.124], [-6.28, 5.656, 13.124], [0.0, 0.0, 13.124], [-7.537, 3.085, 13.124], [-3.768, 1.543, 13.124], [-1.256, 6.685, 13.124], [-8.793, 0.514, 13.124], [-2.512, 4.114, 13.124], [-3.768, 6.17, 13.121], [-8.793, 5.142, 13.121], [-5.024, 3.599, 13.121], [-10.049, 2.571, 13.121], [-6.28, 1.028, 13.121], [-2.512, -0.514, 13.121], [0.0, 4.628, 13.121], [-7.537, -1.543, 13.121], [-1.256, 2.057, 13.121], [-6.909, -0.257, 11.111], [-0.628, 3.342, 11.111], [-8.165, -2.828, 11.111], [-1.884, 0.771, 11.111], [-9.421, 3.857, 11.111], [-5.652, 2.314, 11.111], [-3.14, 7.456, 11.111], [-10.677, 1.286, 11.111], [-4.396, 4.885, 11.111], [-5.652, 6.942, 11.091], [-10.677, -3.342, 11.091], [-6.909, 4.371, 11.091], [-0.628, 7.97, 11.091], [-8.165, 1.8, 11.091], [-4.396, 0.257, 11.091], [-1.884, 5.399, 11.091], [-9.421, -0.771, 11.091], [-3.14, 2.828, 11.091], [-8.793, 0.514, 9.088], [-2.512, 4.114, 9.088], [-10.049, -2.057, 9.088], [-3.768, 1.543, 9.088], [0.0, 0.0, 9.088], [-7.537, 3.085, 9.088], [-5.024, -1.028, 9.088], [-1.256, 6.685, 9.088], [-6.28, 5.656, 9.088], [-7.537, -1.543, 9.106], [-1.256, 2.057, 9.106], [-8.793, 5.142, 9.106], [-2.512, -0.514, 9.106], [-10.049, 2.571, 9.106], [-6.28, 1.028, 9.106], [-3.768, 6.17, 9.106], [0.0, 4.628, 9.106], [-5.024, 3.599, 9.106], [-10.677, 1.286, 6.993], [-4.396, 4.885, 6.993], [-0.628, 3.342, 6.993], [-5.652, 2.314, 6.993], [-1.884, 0.771, 6.993], [-9.421, 3.857, 6.993], [-6.909, -0.257, 6.993], [-3.14, 7.456, 6.993], [-8.165, -2.828, 6.993], [-9.421, -0.771, 7.185], [-3.14, 2.828, 7.185], [-10.677, -3.342, 7.185], [-4.396, 0.257, 7.185], [-0.628, 7.97, 7.185], [-8.165, 1.8, 7.185], [-5.652, 6.942, 7.185], [-1.884, 5.399, 7.185], [-6.909, 4.371, 7.185]]}}], "notes_on_the_results": {"notes": ["in the first cell, the contact's top atoms have rearranged, by up to 0.46 Å over the learned potential's relaxation and DFT's, while each element of the slab's underside was held flat, so the barriers and the step in the vacuum level include any change that this makes in the contact", "in the first cell, the atoms of the sheet's two lowest planes lie from 1.68 to 3.09 Å over the contact's top plane, and the barriers are means over places that differ by up to 0.49 eV", "in the second cell, the contact's top atoms have rearranged, by up to 0.46 Å over the learned potential's relaxation and DFT's, while each element of the slab's underside was held flat, so the barriers and the step in the vacuum level include any change that this makes in the contact", "in the second cell, the atoms of the sheet's two lowest planes lie from 1.67 to 3.15 Å over the contact's top plane, and the barriers are means over places that differ by up to 0.50 eV", "a bond in the sheet has changed by over 10%, so the barriers only say where the free sheet's edges would lie"]}, "run_times": ["starting structure from the learned potential PET-MAD, 2 runs (114 to 132 atoms): 118 to 130 s each on 16 vCPUs (Intel Xeon).", "r²SCAN+rVV10 relaxation in our DFT code, 2 runs (114 to 132 atoms): 993 to 1,880 s each on 60 vCPUs (AMD EPYC, Intel Xeon).", "r²SCAN+rVV10 single point in our DFT code, 2 runs (114 to 132 atoms): 195 to 314 s each on 60 vCPUs (AMD EPYC, Intel Xeon).", "r²SCAN+rVV10 single points on the whole and its two parts in our DFT code, 2 runs (114 to 132 atoms): 209 to 290 s each on 60 vCPUs (Intel Xeon)."]}